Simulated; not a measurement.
{"formula": "Ba3Sn2MoO9", "space_group": "C2/m", "property": "band gap", "method": {"name": "HSE06, without phonons or spin–orbit coupling", "program": "dft", "known_error": "In our one test on a magnet of a 4d or 5d metal HSE06's gap was about 2 eV wider than the measured one, and in 44 magnetic insulators of 3d metals it missed by 0.7 eV on average."}, "notes": ["Those differ slightly, which adds to the error of any difference between the runs, and can by itself fail a check.", "Whether the gap is direct is judged in the zone of the magnetic cell, which is twice as large as the crystal's primitive cell and folds its bands.", "Spin–orbit coupling, which is left out, may change this gap.", "An atomic sphere holds only a third to three quarters of a 4d or 5d ion's spin.", "The remaining notes are on the crystal's structure and ground state.", "The gap in r²SCAN+U may be too narrow, but a U on Mo or W can also open a gap in a crystal that is really a metal.", "r²SCAN+U can choose the wrong magnetic order, or give one to a crystal that really has none.", "With a U, an order of the d orbitals can distort a crystal far more than it really does."], "caution": "Some of these results are doubtful; see the notes after them.", "structure": {"cell": {"a": 10.138, "b": 5.801, "c": 7.14, "beta": 90.74}, "sites": [["Ba", "2a", 0, 0, 0], ["Ba", "4i", 0.332, 0, 0.6652], ["Sn", "4i", 0.3338, 0, 0.1672], ["Mo", "2c", 0, 0, 0.5], ["O", "2b", 0, 0.5, 0], ["O", "4e", 0.25, 0.25, 0], ["O", "4i", 0.1718, 0, 0.3349], ["O", "8j", 0.0793, 0.2471, 0.6663]], "relaxed_in": "r²SCAN+U (U = 2.7 eV on Mo)", "starting_structure": "a calculated one from the Alexandria database"}, "values": {"band_gap_eV": 1.72, "gap_type": "indirect", "least_direct_gap_eV": 1.76, "band_gap_with_spin_orbit_eV": null, "sizes_of_the_largest_moments_within_atomic_spheres_μB": {"Mo": 1.09}}, "ground_state": {"method": "r²SCAN+U", "program": "dft", "energy_above_hull_meV_per_atom": 17, "band_gap_eV": 1.39, "band_gap_with_spin_orbit_eV": 1.39, "magnetic_order": "antiferromagnetic"}, "notes_on_the_results": {"notes": ["HSE06 can hold up moments and open a false gap in a compound of a 4d or 5d metal that is really a metal, as many ruthenates and molybdates are.", "HSE06 with spin–orbit coupling isn't set up here for magnets. The change that the coupling makes in r²SCAN+U would leave a gap of 1.72 eV, but what it does to this partly filled shell there needn't hold in HSE06.", "The remaining notes are on the crystal's structure and ground state.", "The crystal's relaxation began in space group P-3m1 with 15 atoms in the primitive cell, and didn't keep that symmetry."]}, "run_times": {"this_property": ["HSE06 single point with band energies (30 atoms, 18 k-points, bands at 6 k-points, spin-polarised): 85 s on 16 vCPUs (AMD EPYC).", "PBEsol+U single point, 2 runs (30 atoms, 8 k-points, spin-polarised): 13 to 18 s each on 4 vCPUs (AMD EPYC).", "PBEsol+U search for the lowest filling of the orbitals (30 atoms, 8 k-points, spin-polarised, light settings): 90 s on 4 vCPUs (AMD EPYC).", "HSE06 single point with band energies (30 atoms, 18 k-points, bands at 6 k-points, spin-polarised): 12 min on 16 vCPUs (AMD EPYC).", "Together these used 3.8 vCPU-hours."]}}